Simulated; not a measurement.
{"formula": "TiS3", "space_group": "P2_1/m", "property": "point defect", "of": {"defect": "P on S's site", "site": ["S", "2e", 0.0293, 0.25, 0.822]}, "method": {"name": "DD-RSH-CAM supercell at one k-point, with the atoms held where r²SCAN+rVV10 left them after a search in PBEsol, and corrected for its size", "program": "VASP 6.6.1, with our DFT code for the band gap and the permittivities, and pydefect 0.10.1 for the correction", "known_error": "Four deep acceptors' levels were 0.4 to 1.2 eV deeper than measured."}, "notes": ["Those differ slightly, which adds to the error of any difference between the runs, and can by itself fail a check.", "Only the nearest neighbours are listed, so longer bonds may be left out."], "caution": "Some of these results are doubtful; see the notes after them.", "values": {"host_band_gap_eV": 1.18}, "structure": {"cell": {"a": 4.996, "b": 3.403, "c": 8.818, "beta": 97.44}, "sites": [["Ti", "2e", 0.2155, 0.25, 0.3476], ["S", "2e", 0.0293, 0.25, 0.822], ["S", "2e", 0.6227, 0.25, 0.8254], ["S", "2e", 0.7381, 0.25, 0.4498]], "relaxed_in": "r²SCAN+rVV10", "starting_structure": "a measured one from the Crystallography Open Database"}, "ground_state": {"method": "r²SCAN+rVV10", "program": "our DFT code", "energy_above_hull_meV_per_atom": 0, "magnetic_order": "none"}, "notes_on_the_results": {"notes": ["Charges from +3 to −1 were calculated, in a supercell of 48 atoms whose images lie 9.6 Å apart. There, at one mean-value k-point, away from Γ, VASP relaxed 16 defect structures with PBEsol, and then, with r²SCAN+rVV10, the best at each charge that the defect held. A relaxation stops, often at its first step in the second functional, once it is predicted to gain under 4 meV more in the first or 8 meV in the second, and that gain is counted. One that runs out of steps may have up to 50 meV left. The size correction (after Kumagai and Oba) uses a static permittivity of 7 to 21 by axis, from our DFT code's perturbation theory with r²SCAN. That functional gives this crystal a direct gap of only 0.52 eV, so the permittivity is a rough one, from a coarse k-mesh that avoids the points of high symmetry. Of three sites it is on the one that is lowest at a charge of −1, by 0.03 and 0.62 eV in PBEsol. Its other charges were started only there, and on another site its levels may differ.", "VASP then ran DD-RSH-CAM on five of the defect's structures and on the perfect cell, with the atoms held. Those are the states that were stable in r²SCAN or might become so, and the hybrid hasn't tested any other charge. The valence-band top is the perfect cell's highest level, moved by r²SCAN's step from its k-point to the true top, and the gap of 1.2 eV is DD-RSH-CAM's by our DFT code. DD-RSH-CAM's share of exact exchange falls from 100% at short range to 10% at long range, which is the inverse of the crystal's electronic permittivity, and is half way between at 0.4 Å. Where a band edge is made of d levels whose shell isn't full, DD-RSH-CAM's gap can be far too wide: by 1 to 3 eV in the monoxides from MnO to NiO (Liu et al., 2020, J. Phys.: Condens. Matter 32, 015502). In our tests it is 0.7 eV too wide in TiO₂, whose shell is empty, and in LiCoO₂, whose cobalt has no moment, it is 6.5 eV where HSE06 gives 4.2.", "As the Fermi level rises through the gap, the defect's charge goes from +3 to +1, then 0, then −1. (+3/+1) lies 0.33 eV above the valence-band top and 0.85 eV below the conduction-band bottom. It takes more than one electron at once (negative U), and there the charge +2 lies 0.32 eV higher. (+1/0) lies 0.43 eV above the valence-band top and 0.75 eV below the conduction-band bottom. (0/−1) lies 0.58 eV above the valence-band top and 0.60 eV below the conduction-band bottom.", "Counting from the valence-band top, the study from r²SCAN+rVV10's energies, in HSE06's gap of 1.1 eV, has (+3/+1) at 0.15 eV; (+1/0) at 0.28 eV; (0/−1) at 0.53 eV. That puts (+3/+1) 0.94 eV, (+1/0) 0.81 eV and (0/−1) 0.56 eV below HSE06's conduction-band bottom.", "At a charge of −1, it has 1 S at 2.07 Å and 2 Ti at 2.47 Å, where S had 1 S at 2.04 Å and 2 Ti at 2.48 Å. At a charge of 0, with one unpaired electron and 65% of the atoms' spin on one Ti and one P, it has 1 S at 2.03 Å and 2 Ti at 2.47 to 2.59 Å, where S had 1 S at 2.04 Å and 2 Ti at 2.48 Å. At a charge of +1, it has 2 S at 2.04 to 2.33 Å and 1 Ti at 2.42 Å, where S had 1 S at 2.04 Å and 2 Ti at 2.48 Å, and lies 0.7 Å off the site. At a charge of +3, it has 3 S at 2.07 to 2.22 Å, where S had 1 S at 2.04 Å and 2 Ti at 2.48 Å, and lies 1.1 Å off the site.", "The charge 0 is stable by only 0.07 eV, which is within this method's error, so it may not be stable at all.", "The remaining notes are on the crystal's structure and ground state.", "Learned potentials relaxed some other structures of this formula and put them higher, and DFT didn't calculate them, so one may still be lower.", "In r²SCAN+rVV10, a gap as narrow as this crystal's is often half the real one, or less."]}, "run_times": {"this_property": ["Our DFT code, r²SCAN DFPT permittivity and Born charges with their ground state (8 atoms, 288 k-points, 990-point k-mesh for the density and further k-points of its own for the field's response): 2.0 min on 16 vCPUs (Intel Xeon).", "Our DFT code, RPA@r²SCAN dielectric matrix at one q-point with its ground state (8 atoms, 4 k-points, 1,334 empty bands, 150 eV screening cutoff): 36 s on 16 vCPUs (Intel Xeon).", "Our DFT code, DD-RSH-CAM single point (8 atoms, 120 k-points): 43 s on 16 vCPUs (AMD EPYC).", "Our DFT code, DD-RSH-CAM's screened stand-in single point with band energies (8 atoms, 120 k-points, bands at 2 k-points): 59 s on 16 vCPUs (AMD EPYC).", "Our DFT code, r²SCAN single point, 2 runs (8 atoms): 4 s (72 k-points) and 7 s (288 k-points) on 4 vCPUs.", "Our DFT code, r²SCAN single point with band energies, 4 runs (8 atoms, 150 k-points): from 5 s (bands at 4 k-points) to 11 s (bands at 244 k-points) on 4 vCPUs, summing to 31 s.", "Our DFT code, HSE06 single point with band energies (8 atoms, 120 k-points, bands at 2 k-points): 48 s on 16 vCPUs (AMD EPYC).", "Our DFT code, r²SCAN DFPT permittivity and Born charges with their ground state (8 atoms, 70 k-points): 3.3 min on 4 vCPUs (Intel Xeon 6975P-C).", "Our DFT code, r²SCAN DFPT Γ-point phonons with their ground state (8 atoms, 70 k-points): 9.9 min on 4 vCPUs (Intel Xeon 6975P-C).", "pydefect, finite-size charge corrections, 21 runs: 2 to 3 s each on 4 vCPUs (AMD EPYC), summing to 54 s.", "Its runs, timed or not, include those on the perfect crystal, and the semilocal search for the defect's structures."]}}